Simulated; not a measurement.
{"formula": "CaRuGa5", "space_group": "P4/mmm", "property": "orbital make-up of the electronic states", "method": {"name": "r²SCAN, with Löwdin's projections of the states", "program": "our DFT code", "known_error": "In our tests on 61 crystals, our DFT code and VASP agreed within 0.05 eV on a centre and 1 point on a share nine times in ten, but another choice of orbitals often changes a share by 10 to 60% of itself, and typically moves a centre by 0.1 eV, or by 0.3 for an early metal's d and 0.7 for a metal's p."}, "notes": ["Our DFT code projects the states on free atoms' orbitals, made orthogonal by Löwdin's method, and our own script averages over energy, so counts and shares are approximate.", "A shell's centre is the mean energy of the middle 80% of its filled states, over all its element's atoms, and its marks are the means around their 10% and 90% points. Its count includes its share of the bonds, so a formally empty shell has one too.", "Energies are from the Fermi level, and states are counted down to −12 eV, or −17 for Ga 4s and Ga 4p. A shell may have gaps between its marks, so its centre is a mean and needn't be a level. Weight in a distant band can pull a mark far out, and the centre too.", "Densities of states are of both spins, and are converged to about 5%, except beside narrow peaks and in dips. Those at the Fermi level are averaged over about 0.1 eV, so beside a steep edge they take in its tail.", "The rest of the states lies in shells that aren't named, such as most elements' outer s, or in no orbital, as between the atoms. Most metals' empty p shells aren't projected on, so their neighbours' counts and shares take in part of that weight.", "The empty d shell of Ca is projected on for the shares, and not for the counts.", "The d shell of Ca is wide enough to take in part of the neighbours' states, so its weight at the Fermi level can be too high."], "structure": {"cell": {"a": 4.329, "c": 6.8}, "sites": [["Ca", "1a", 0, 0, 0], ["Ru", "1b", 0, 0, 0.5], ["Ga", "1c", 0.5, 0.5, 0], ["Ga", "4i", 0, 0.5, 0.3049]], "relaxed_in": "r²SCAN", "starting_structure": "a calculated one from the Alexandria database"}, "values": {"filled_shells": {"Ru 4d": {"electrons_per_atom": 7.6, "centre_eV": -2.3, "lower_mark_eV": -4.8, "upper_mark_eV": -0.7}, "Ga 4s": {"electrons_per_atom": 1.2, "centre_eV": -6.15, "lower_mark_eV": -9.0, "upper_mark_eV": -2.4}, "Ga 4p": {"electrons_per_atom": 2.0, "centre_eV": -3.15, "lower_mark_eV": -7.6, "upper_mark_eV": -0.6}}, "states_at_the_fermi_level_per_eV_per_atom": 0.42, "mean_states_per_eV_per_atom_in_ranges_from_the_fermi_level": {"−1.5 to 0 eV": 0.54, "−0.3 to 0 eV": 0.4, "0 to 0.3 eV": 0.37, "0 to 1.5 eV": 0.34}, "shares_at_the_fermi_level_percent": {"Ga 4p": 47, "Ru 4d": 28, "Ca 3d": 12, "Ga 4s": 10, "the rest": 3}, "states_at_the_fermi_level_per_eV_per_atom_of_its_element": {"Ca 3d": 0.36, "Ru 4d": 0.83, "Ga 4s": 0.057, "Ga 4p": 0.28}}, "ground_state": {"method": "r²SCAN", "program": "our DFT code", "energy_above_hull_meV_per_atom": 124, "magnetic_order": "none"}, "notes_on_the_results": {"notes": ["Within 1.5 eV of the Fermi level the density of states, per eV and atom and averaged over about 0.1 eV, is highest (0.65) at −0.70 eV. Within 1.5 eV of the Fermi level it is lowest (0.26) at +0.95 eV."]}, "run_times": {"this_property": ["Our DFT code, r²SCAN single point with density of states, 2 runs (7 atoms, 320 k-points, 2,250-point k-mesh for the density of states): 38 to 42 s each on 4 vCPUs (Intel Xeon).", "Of these, the runs added for the analysis of the shells (methods run: r²SCAN) used 2.5 vCPU-minutes.", "Of these, the runs added for the analysis of the Fermi level (methods run: r²SCAN) used 2.8 vCPU-minutes.", "A calculation may also rest on runs that weren't added for it."]}}